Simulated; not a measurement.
{"formula": "TaRu3", "space_group": "Pm-3m", "property": "plasma frequency and Fermi velocity", "method": {"name": "r²SCAN", "program": "The DFT code and BoltzTraP2 26.3.1", "known_error": "In our tests on 28 metals, its plasma frequencies missed the measured ones by 13% in the median and were mostly too high, most of all in the magnets Fe and FeSn, at 1.7 and 2.6 times the measured."}, "notes": ["BoltzTraP2 interpolated the bands from 330 irreducible k-points. The sums over the Fermi surface are at 300 K, without spin–orbit coupling. The plasma frequency is Drude's, unscreened. All electrons are taken to have one mean free path λ, which isn't calculated. Correlations that make electrons heavier are left out."], "structure": {"cell": {"a": 3.872}, "sites": [["Ta", "1a", 0, 0, 0], ["Ru", "3c", 0, 0.5, 0.5]], "relaxed_in": "r²SCAN", "starting_structure": "a calculated one from the Materials Project"}, "values": {"plasma_frequency_eV": 7.9, "rms_fermi_velocity_1e5_m_per_s": 5.96, "resistivity_times_mean_free_path_1e-16_ohm_m2": 4.96}, "ground_state": {"method": "r²SCAN", "program": "dft", "energy_above_hull_meV_per_atom": 65, "magnetic_order": "none"}, "run_times": {"this_property": ["r²SCAN single point with band energies, 5 runs (4 atoms, 686 k-points): from 7 s (bands at 60 k-points) to 10 s (bands at 320 k-points) on 4 vCPUs (AMD EPYC), summing to 44 s.", "BoltzTraP2, band interpolation and Boltzmann transport, 3 runs (4 atoms, 7 bands): from 11 s (140 irreducible k-points) to 14 s (330 irreducible k-points) on 4 vCPUs (AMD EPYC), summing to 37 s.", "Together these used 5.4 vCPU-minutes."]}}